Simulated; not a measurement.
{"formula": "Cs5U2S4ICl8", "space_group": "Immm", "property": "a calculation that gave no result", "of": {"calculation": "the electrons' response", "settings": {"functional": "hse06"}}, "method": {"name": "the electrons' response in HSE06, for the crystal as relaxed in r²SCAN+rVV10", "program": "dft"}, "notes": ["The remaining notes are on the crystal's structure and ground state.", "A partly filled 5f shell has several states in r²SCAN, and a calculation can end in one that is up to 0.1 eV per atom above the lowest, with another gap and another ranking of the magnetic orders.", "The ground state's moments on uranium are the spins alone, without the orbital moments that spin–orbit coupling brings. The real moments on uranium, and their order, may be quite different, or they may vanish.", "r²SCAN puts the filled 5f levels of uranium too high and the empty ones too low, so the real gap may be much wider than r²SCAN's, as it was by 1.5 to 2 eV in our tests of three dioxides.", "The ground state leaves out spin–orbit coupling, which may narrow its gap.", "r²SCAN+rVV10 can choose the wrong magnetic order, or give one to a crystal that really has none."], "structure": {"cell": {"a": 7.429, "b": 10.465, "c": 17.278}, "sites": [["Cs", "2a", 0, 0, 0], ["Cs", "8l", 0, 0.2624, 0.3366], ["U", "4j", 0.5, 0, 0.3914], ["S", "8n", 0.2445, 0.4014, 0], ["I", "2b", 0, 0.5, 0.5], ["Cl", "8l", 0, 0.241, 0.1384], ["Cl", "8m", 0.2551, 0, 0.2782]], "relaxed_in": "r²SCAN+rVV10", "starting_structure": "a calculated one from the Materials Project"}, "ground_state": {"method": "r²SCAN+rVV10", "program": "dft", "energy_above_hull_meV_per_atom": 0, "magnetic_order": "antiferromagnetic"}, "notes_on_the_results": {"notes": ["The electrons did not reach self-consistency."]}, "run_times": {"this_calculation": ["HSE06 single point, with its SCF unconverged, 2 runs (80 atoms, 4 k-points, spin-polarised): 31 to 34 min each on 32 vCPUs (Intel Xeon)."]}}